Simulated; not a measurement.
{"formula": "Sc2RhB6", "space_group": "Pbam", "property": "pair of antisites", "of": {"defect": "Rh and Sc on each other's sites", "charge": 0}, "method": {"name": "r²SCAN supercell, relaxed in a fixed cell", "program": "dft", "known_error": "It wasn't checked against measurement; in our tests larger cells changed it by up to 0.52 eV, and may change it by more where the two atoms aren't neighbours or leave their sites."}, "notes": ["Two nearby atoms of unlike elements, from among B, Rh and Sc, were exchanged in a supercell of 108 atoms that repeats every 9.5 Å, and all atoms were relaxed in the fixed cell.", "An element's sites are numbered in the order in which the structure lists them."], "structure": {"cell": {"a": 8.9, "b": 11.182, "c": 3.452}, "sites": [["Sc", "4g", 0.0558, 0.1261, 0], ["Sc", "4g", 0.1814, 0.4144, 0], ["Rh", "4g", 0.1406, 0.6803, 0], ["B", "4h", 0.0201, 0.287, 0.5], ["B", "4h", 0.0541, 0.5637, 0.5], ["B", "4h", 0.1034, 0.972, 0.5], ["B", "4h", 0.1314, 0.8187, 0.5], ["B", "4h", 0.204, 0.2377, 0.5], ["B", "4h", 0.2478, 0.0782, 0.5]], "relaxed_in": "r²SCAN", "starting_structure": "a calculated one from the Materials Project"}, "values": {"energy_to_exchange_two_nearby_atoms_eV": 3.42}, "ground_state": {"method": "r²SCAN", "program": "dft", "energy_above_hull_meV_per_atom": 0, "magnetic_order": "none"}, "notes_on_the_results": {"notes": ["The cheapest pair that stays exchanged is Rh–Sc1 (2.77 Å), whose exchange takes 3.42 eV.", "The mean distance to the atoms that were nearest to each site goes from 2.30 to 2.34 Å with Sc on Rh's site (10 B) and from 2.51 to 2.53 Å with Rh on Sc1's site (1 Sc and 12 B, which end at 2.31 to 2.75 Å).", "A learned potential (PET-OMat) gave DFT its first guesses, and found no other low minimum by pushing the atoms around this pair, leaving aside any in which it goes back. Also relaxed: Rh–Sc1 (2.78 Å), 0.02 eV higher; B3–Rh (3.71 Å), 0.39 eV higher; B3–Rh (3.69 Å), 0.55 eV higher; B2–Rh (2.30 Å), 0.58 eV higher; B1–Rh (2.27 Å), 0.61 eV higher; B1–Sc1 (4.58 Å), 3.95 eV higher. Part of that comparison is only on the relaxation's coarser k-points. B6–Sc1 (2.49 Å), B1–Sc1 (2.51 Å), B5–Sc1 (2.51 Å), B1–Sc2 (2.66 Å), B5–Sc2 (2.63 Å), B2–Sc2 (2.73 Å), B4–Sc1 (2.48 Å), B2–Sc2 (2.66 Å), B6–Sc2 (2.60 Å), B4–Sc2 (2.63 Å), B3–Sc2 (2.66 Å), B3–Sc1 (2.48 Å) and B3–Sc1 (2.49 Å) don't count, since on relaxing one of the two atoms goes back to its own site. Further pairs were relaxed only with that potential, which puts B6–Rh (2.30 Å), Rh–Sc2 (3.00 Å), B5–Rh (2.30 Å) and 22 more higher, though it can misrank them."]}, "run_times": {"this_property": ["The learned potential PET-OMat, relaxations of a supercell with an antisite pair, 2 runs (108 atoms): 2.4 min (19 defect positions) and 2.6 min (26 defect positions) on 16 vCPUs (AMD EPYC).", "r²SCAN relaxation in a fixed cell, 22 runs (108 atoms, 16 k-points): from 34 s (4 steps) to 8.2 min (21 steps) on 16 vCPUs, summing to 51 min.", "r²SCAN single point, 44 runs: from 42 s (36 atoms, 432 k-points) to 8.9 min (108 atoms, 144 k-points) on 16 vCPUs, summing to 91 min.", "r²SCAN single point (36 atoms, 48 k-points): 26 s on 4 vCPUs (Intel Xeon).", "Together these used 39 vCPU-hours.", "Its runs, timed or not, include those on the perfect crystal."]}}